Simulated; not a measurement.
{"formula": "K2Sr3Mn2(P2O7)3", "space_group": "P2_1", "property": "Bader charges", "method": {"name": "r²SCAN+U (U = 1.7 eV on Mn), with Bader's analysis of the density", "program": "our DFT code", "known_error": "In our tests on over 100 crystals, our DFT code's and VASP's mean charges of an element differed by 0.01 e in the median, and by about 0.3 e at most, in perchlorates, where our DFT code's match a calculation with all the electrons."}, "notes": ["Sites are numbered by element in the order of the structure's list, and are given only where an element's atoms differ by 0.05 e or more.", "A Bader charge is not an oxidation state: in a salt it's usually smaller, and in an alloy it also counts how the atoms share the space.", "Our own script averages the atoms' charges, and gives any maximum of the density on a bond between two like atoms of a non-metal or metalloid to those atoms.", "The remaining notes are on the crystal's structure and ground state.", "In our tests on oxides of divalent Mn or Ni, the gap in r²SCAN with a U was mostly too narrow, by up to 1.8 eV.", "r²SCAN+U can choose the wrong magnetic order, or give one to a crystal that really has none."], "structure": {"cell": {"a": 13.263, "b": 5.347, "c": 13.775, "beta": 99.91}, "sites": [["K", "2a", 0.0579, -0.007, 0.4154], ["K", "2a", 0.0667, 0.5442, 0.8962], ["Sr", "2a", 0.253, 0.9939, 0.1471], ["Sr", "2a", 0.2791, 0.547, 0.6641], ["Sr", "2a", 0.4897, 0.5131, 0.2479], ["Mn", "2a", 0.2695, 0.5388, 0.3807], ["Mn", "2a", 0.2855, 0.0043, 0.873], ["P", "2a", 0.0915, 0.5491, 0.1884], ["P", "2a", 0.0926, 0.0525, 0.7075], ["P", "2a", 0.3084, 0.4991, 0.0199], ["P", "2a", 0.3097, 0.0483, 0.5287], ["P", "2a", 0.4219, 0.0409, 0.3691], ["P", "2a", 0.4417, 0.5002, 0.8773], ["O", "2a", 0.0275, 0.067, 0.7982], ["O", "2a", 0.0272, 0.9502, 0.6162], ["O", "2a", 0.0946, 0.6993, 0.0959], ["O", "2a", 0.1152, 0.2732, 0.184], ["O", "2a", 0.1284, 0.3201, 0.6986], ["O", "2a", 0.1554, 0.6828, 0.2775], ["O", "2a", 0.1811, 0.8782, 0.7524], ["O", "2a", 0.25, 0.2669, 0.9773], ["O", "2a", 0.2467, 0.277, 0.4894], ["O", "2a", 0.2555, 0.803, 0.4962], ["O", "2a", 0.2586, 0.7402, 0.9777], ["O", "2a", 0.3259, 0.4965, 0.1309], ["O", "2a", 0.3421, 0.0615, 0.6387], ["O", "2a", 0.3516, 0.2463, 0.3176], ["O", "2a", 0.3796, 0.7855, 0.3325], ["O", "2a", 0.3793, 0.2847, 0.823], ["O", "2a", 0.3947, 0.7452, 0.8329], ["O", "2a", 0.4155, 0.0561, 0.4844], ["O", "2a", 0.4224, 0.4882, 0.9895], ["O", "2a", 0.4462, 0.9777, 0.1252], ["O", "2a", 0.4686, 0.582, 0.6421]], "relaxed_in": "r²SCAN+U (U = 1.7 eV on Mn)", "starting_structure": "a measured one from the Crystallography Open Database"}, "values": {"mean_charges_e": {"K": 0.89, "Sr": 1.71, "Mn": 1.59, "P": 3.86, "O": -1.58}, "charges_of_unlike_sites_e": {"O1": -1.63, "O2": -1.58, "O3": -1.58, "O4": -1.59, "O5": -1.59, "O6": -1.57, "O7": -1.57, "O8": -1.57, "O9": -1.57, "O10": -1.58, "O11": -1.57, "O12": -1.58, "O13": -1.58, "O14": -1.58, "O15": -1.58, "O16": -1.58, "O17": -1.58, "O18": -1.61, "O19": -1.61, "O20": -1.58, "O21": -1.58}, "mean_basin_volumes_Å3": {"K": 20.9, "Sr": 16.8, "Mn": 11.8, "P": 2.8, "O": 16.3}}, "ground_state": {"method": "r²SCAN+U", "program": "our DFT code", "energy_above_hull_meV_per_atom": 6, "magnetic_order": "antiferromagnetic"}, "run_times": {"this_property": ["Our DFT code, r²SCAN+U single point with Bader charges (136 atoms, 24 k-points, spin-polarised): 16 min on 32 vCPUs (AMD EPYC)."]}}